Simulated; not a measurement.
{"formula": "MnV3(PO4)4", "space_group": "Pm", "property": "magnetic ground state among collinear orders", "method": {"name": "r²SCAN", "program": "dft", "known_error": "On oxides and halides that come out as metals without a U in our tests, it told rightly whether a magnet has a net moment or is an antiferromagnet in 25 of 44, and gave moments to 32 of 38 that have no magnetic order. Its competing phases and elements may have used any of our builds. Put on one zero, their energies agreed within 0.13 meV per atom in nine of ten, but about one magnetic run in fifty ended in another state."}, "notes": ["The moments are spins alone, and a site's is that within a sphere whose radius is about 0.4 of its atom's shortest bond.", "A label such as V1 counts that element's sites, in the structure's order.", "The polarisation is averaged over about 0.1 eV.", "Without a U, r²SCAN can turn an insulating oxide or halide with moments into a metal.", "r²SCAN can give a metal moments that are too large, or that the real one lacks, and can choose the wrong order."], "caution": "Some of these results are doubtful; see the notes after them.", "values": {"magnetic_order": "ferromagnetic", "kind_of_order_is_decided_in_this_method": false, "net_moment_μB_per_formula_unit": 10.0, "magnetisation_T": 0.42, "site_moments_μB": {"Mn": 3.68, "V1": 1.46, "V2": 1.33, "V3": 1.47}, "spin_polarisation_at_fermi_level_percent": 100, "whole_band_gap_of_the_insulating_spin_eV": 3.97, "list_of_orders": [{"order": "parallel spins", "energy_meV_per_magnetic_atom": 0}, {"order": "spins opposed in none of the V1–V3 pairs at 3.79 Å, none of the V2–V3 pairs at 5.22 Å and all of the Mn–V1 pairs at 5.28 Å", "energy_meV_per_magnetic_atom": 3.2}, {"order": "spins opposed in none of the V1–V3 pairs at 3.79 Å, all of the V2–V3 pairs at 5.22 Å and none of the Mn–V1 pairs at 5.28 Å", "energy_meV_per_magnetic_atom": 9.2}, {"order": "spins opposed in all of the V1–V3 pairs at 3.79 Å, all of the V2–V3 pairs at 5.22 Å and all of the Mn–V1 pairs at 5.28 Å", "energy_meV_per_magnetic_atom": 11.6}, {"order": "Mn opposed to V (spins opposed in none of the V1–V3 pairs at 3.79 Å, none of the V2–V3 pairs at 5.22 Å and all of the Mn–V1 pairs at 5.28 Å)", "energy_meV_per_magnetic_atom": 18.5}]}, "structure": {"cell": {"a": 4.821, "b": 5.794, "c": 9.888, "beta": 90.9}, "sites": [["Mn", "1a", 0.0249, 0, -0.0012], ["V", "1a", 0.4399, 0, 0.5079], ["V", "1b", 0.5213, 0.5, 0.0548], ["V", "1b", 0.9412, 0.5, 0.5446], ["P", "1a", 0.5484, 0, 0.1844], ["P", "1a", 0.8752, 0, 0.6808], ["P", "1b", 0.0803, 0.5, 0.8729], ["P", "1b", 0.3662, 0.5, 0.3705], ["O", "1a", 0.1826, 0, 0.6529], ["O", "1a", 0.2374, 0, 0.1648], ["O", "1a", 0.619, 0, 0.3344], ["O", "1a", 0.816, 0, 0.8295], ["O", "1b", 0.1203, 0.5, 0.7209], ["O", "1b", 0.2984, 0.5, 0.2211], ["O", "1b", 0.6758, 0.5, 0.3982], ["O", "1b", 0.774, 0.5, 0.9022], ["O", "2c", 0.24, 0.2983, 0.945], ["O", "2c", 0.2208, 0.2948, 0.446], ["O", "2c", 0.689, 0.2095, 0.1111], ["O", "2c", 0.7248, 0.2053, 0.6054]], "relaxed_in": "r²SCAN", "starting_structure": "a calculated one from the Materials Project"}, "ground_state": {"method": "r²SCAN", "program": "dft", "energy_above_hull_meV_per_atom": 36}, "notes_on_the_results": {"notes": ["By their coarse meshes of k-points, the list's energies can be several meV off.", "The magnetic order is undecided, since the lowest states are too close to rank with confidence. One of them has opposed spins and no net moment, and the values are for another.", "This is the lowest state found from 36 collinear starts. The list's distances and energies, per Mn or V atom, are from rougher runs with fewer k-points, on the structure relaxed from parallel spins. With the full k-points, and relaxed only where that promised a gain, the best other state lies 3.4 meV per Mn or V atom higher. The list leaves out further states, from +14.0 up.", "The ground state's Fermi level lies about 0.2 eV below a gap of about 0.3 eV, with 1 hole between them for every 24 atoms. It is a half-metal, with its gap in the minority spin."]}}